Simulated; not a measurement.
{"formula": "Sc4PdZn3", "space_group": "P4/mmm", "property": "optical response and colour of a metal", "method": {"name": "r²SCAN", "program": "dft", "known_error": "In our tests on 21 metals, its reflectance near 633 nm missed the measured one by 4 percentage points in the median, but by 19 to 28 in copper, TiN and AuAl₂, and in an earlier test by 38 in VN."}, "notes": ["The spectrum is that of independent particles, without local fields or spin–orbit coupling. The free electrons' damping isn't calculated, but taken as 0.1 eV. The transitions between bands are smeared by 0.1 eV, and their lifetimes, which would smooth peaks and dips, are left out.", "A reflectance is a flat surface's at normal incidence, and the colour is that of its mirror reflection in daylight. They and ε are means over polarisations. The film is free-standing and has that mean ε, and the sunlight is AM1.5G. The sphere is far smaller than the wavelength, and a value for a range is a mean over photon energy.", "The lowest plasmon is taken as the first energy at which ε₁ rises through zero with an ε₂ under 2, or under 5 if that zero is sharp. The strongest peak of energy loss can lie far higher. Over 8 eV ε₁ often grazes zero, so the plasmon can be many eV wide, and another zero could have counted. Its energy hasn't been tested against measurement."], "structure": {"cell": {"a": 3.328, "c": 13.222}, "sites": [["Sc", "2g", 0, 0, 0.1219], ["Sc", "2g", 0, 0, 0.3739], ["Pd", "1c", 0.5, 0.5, 0], ["Zn", "1d", 0.5, 0.5, 0.5], ["Zn", "2h", 0.5, 0.5, 0.2492]], "relaxed_in": "r²SCAN", "starting_structure": "a calculated one from the Alexandria database"}, "values": {"unscreened_plasma_energy_of_free_electrons_eV": 4.45, "least_unscreened_plasma_energy_over_polarisations_eV": 4.03, "polarisation_of_plasmon_and_onset": "across c", "lowest_plasmon_eV": 13.36, "interband_onset_eV": null, "reflectance_percent": {"450 nm": 41, "550 nm": 45, "633 nm": 51, "650 nm": 52}, "permittivity_at_633_nm": {"ε1": -2.2, "ε2": 13}, "interband_ε2": {"0.5 eV": 25, "0.75 eV": 19, "1 eV": 19, "1.25 eV": 18, "1.5 eV": 15, "2 eV": 13, "3 eV": 10, "5 eV": 10}, "plasmonic_quality_−ε1/ε2_at_633_nm": 0.17, "colour_CIELAB": {"L*": 73, "a*": 3, "b*": 5, "C*": 6}, "sunlight_absorbed_by_an_opaque_piece_percent": 46, "daylight_through_a_10_nm_film_percent": 36, "width_of_hyperbolic_range_eV": 0.0, "absorption_of_a_small_sphere_in_water_um2_per_um3": {"400 to 700 nm": 21, "700 to 1350 nm": 8.0}, "mean_interband_ε2_from_800_to_2500_nm": 18}, "ground_state": {"method": "r²SCAN", "program": "dft", "energy_above_hull_meV_per_atom": 0, "magnetic_order": "none"}, "notes_on_the_results": {"notes": ["The free electrons' plasma energy is 4.45 eV (4.6 across c and 4.0 along c). The plasmon is given for light polarised across c, where the crystal conducts best. That polarisation's ε₁ first rises through zero at 1.51 eV, but with an ε₂ of 15 that is too damped to count as a plasmon. The lowest zero that is sharp, or has little loss, is the plasmon at 13.36 eV.", "Up to 8 eV, the mean ε₂ of the transitions between bands has a local peak of 10 at 5.1 eV. For light polarised across c, the ε₂ of the transitions between bands is already over 1 at 0.3 eV, the lowest energy that is looked at, so no onset is given. A clear window, in which it stays under 1 just above the plasmon, is looked for only where the plasmon lies under 5 eV.", "The absorption of a small sphere of it in water has no strong, clear peak between 0.5 and 5 eV, but rises to 44 μm² per μm³ by 5 eV. The sphere's plasmon needs ε₁ near −3.5 and a small ε₂.", "From 4.94 eV to 5.11 eV, ε₁ is negative for one polarisation and positive for another, and that is the widest of several such stretches. But to count as hyperbolic it has to be larger in size than ε₂ in both, and no such range is 0.05 eV wide. Within that stretch it comes nearest at 5.03 eV, where ε is 0.84 + 10i across c and −0.79 + 11i along c."]}, "run_times": {"this_property": ["r²SCAN single point with independent-particle optics (8 atoms, 392 k-points, 69 empty bands): 14 min on 4 vCPUs (AMD EPYC)."]}}